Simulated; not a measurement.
{"formula": "SrPdO3", "space_group": "R-3c", "property": "relaxed structure and formation energy", "method": {"name": "r²SCAN", "program": "dft", "known_error": "On oxides and halides in our tests, it missed measured formation enthalpies by 0.07 eV per atom and volumes by 1% on average. Its competing phases and elements may have used any of our builds. Put on one zero, their energies agreed within 0.13 meV per atom in nine of ten, but about one magnetic run in fifty ended in another state."}, "notes": ["A learned potential took the relaxation's first steps, and DFT finished it. No distortion of lower symmetry was looked for, except any that an order of spins or orbitals brings, so the crystal may be unstable against one.", "The hull is built from a list of measured and predicted phases of these elements, in the same method. Most of those were relaxed by a learned potential and then loosely by DFT, which in a few left the potential's cell as it was.", "In our tests the cohesive energies of 22 transition metals missed by 0.4 eV per atom on average, and a compound carries its elements' errors in proportion.", "The formation energy is relative to fcc Sr (ferromagnetic in r²SCAN, unlike the real metal; the moments lower that metal by about 8 meV per Sr atom), fcc Pd (ferromagnetic in r²SCAN, unlike the real metal; the moments lower that metal by about 10 meV per Pd atom) and O₂ molecules."], "caution": "Some of these results are doubtful; see the notes after them.", "structure": {"cell": {"a": 5.69, "c": 13.19}, "sites": [["Sr", "6a", 0, 0, 0.25], ["Pd", "6b", 0, 0, 0], ["O", "18e", 0.4249, 0, 0.25]], "relaxed_in": "r²SCAN", "before_relaxation": {"source": "a calculated one from the Open Quantum Materials Database", "space_group": "R-3c", "cell": {"a": 5.724, "c": 13.251}, "sites": [["Sr", "6a", 0, 0, 0.25], ["Pd", "6b", 0, 0, 0], ["O", "18e", 0.4199, 0, 0.25]]}}, "values": {"formation_energy_eV_per_atom": -1.572, "energy_above_hull_meV_per_atom": 55, "cohesive_energy_eV_per_atom": 4.46, "band_gap_eV": 0.24, "gap_is_direct": true, "least_direct_gap_eV": 0.24, "density_g_per_cm3": 6.52, "volume_Å3_per_atom": 12.33, "magnetic_order": "none", "dimensions_of_bonding": 3, "is_polar": false, "nearest_neighbours_Å": {"Pd–O": 2.02, "Sr–O": 2.42}, "neighbours": {"Sr": "9 O (3 at 2.42 and 6 at 2.78 Å) [3 more O at 3.27 Å]", "Pd": "6 O at 2.02 Å [PdO₆ octahedron, angles 87 to 93°]", "O": "2 Pd at 2.02 Å (156° apart) and 3 Sr (1 at 2.42 and 2 at 2.78 Å)"}, "shortest_distances_of_other_pairs_Å": {"Sr–Pd": 3.3, "Sr–Sr": 3.95, "Pd–Pd": 3.95}, "lowest_mixture_of_other_formulas": [{"formula": "Sr2Pd3O8", "space_group": "C2/m", "share_of_atoms": 0.6, "formation_energy_eV_per_atom": -1.389, "structure_is_from": "Alexandria"}, {"formula": "Sr7Pd4O15", "space_group": "Pc", "share_of_atoms": 0.4, "formation_energy_eV_per_atom": -1.985, "structure_is_by_analogy": true}], "energy_above_that_mixture_meV_per_atom": 55}, "notes_on_the_results": {"notes": ["With a gap as narrow as this crystal's, r²SCAN can put the wrong valley lowest, as it does in Ge.", "Through its 9 O, Sr shares faces with 2 Pd, edges with 6 Sr and 6 Pd, and corners with 6 Sr. Through its 6 O, Pd shares faces with 2 Sr, edges with 6 Sr, and corners with 6 Pd (Pd–O–Pd 156°).", "Another structure of this formula, one from OQMD in space group C222_1, lies 46 meV per atom below the crystal. That structure has a formation energy of −1.618 eV per atom and 13.0 Å³ per atom, and is listed with 20 atoms in its primitive cell. On its own mesh of k-points, that structure's gap is 1.2 eV in r²SCAN.", "No moments survive from a start with parallel spins.", "The band gap is direct, at the zone-boundary point k = (0, 0.5, 1). Here k is in the reciprocal axes of the conventional cell.", "In r²SCAN, a gap as narrow as this crystal's is often half the real one, or less."]}, "run_times": {"relaxation_and_ground_state": ["The learned potential PET-MAD, first guess at the structure, which DFT may not use (10 atoms): 15 s on 4 vCPUs (AMD EPYC).", "r²SCAN single point, 5 runs (10 atoms): from 5 s (98 k-points, light settings) to 10 s (4×4×4 k-mesh, spin-polarised) on 4 vCPUs (Intel Xeon), summing to 37 s.", "r²SCAN relaxation (10 atoms, 175 k-points, 5 steps): 13 s on 4 vCPUs (Intel Xeon).", "r²SCAN single point with band energies, 2 runs (10 atoms, 6×6×6 k-mesh): 7 s (bands at 6 k-points) and 17 s (bands at 113 k-points) on 4 vCPUs (Intel Xeon).", "Together these used 5.9 vCPU-minutes."]}}